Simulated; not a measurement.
{"formula": "In3GaSn3", "space_group": "P-1", "property": "orbital make-up of the electronic states", "method": {"name": "r²SCAN, with Löwdin's projections of the states", "program": "our DFT code", "known_error": "In our tests on 61 crystals, our DFT code and VASP agreed within 0.05 eV on a centre and 1 point on a share nine times in ten, but another choice of orbitals often changes a share by 10 to 60% of itself, and typically moves a centre by 0.1 eV, or by 0.3 for an early metal's d and 0.7 for a metal's p."}, "notes": ["Our DFT code projects the states on free atoms' orbitals, made orthogonal by Löwdin's method, and our own script averages over energy, so counts and shares are approximate.", "A shell's centre is the mean energy of the middle 80% of its filled states, over all its element's atoms, and its marks are the means around their 10% and 90% points. Its count includes its share of the bonds, so a formally empty shell has one too.", "Energies are from the Fermi level, and states are counted down to −17 eV. A shell may have gaps between its marks, so its centre is a mean and needn't be a level. Weight in a distant band can pull a mark far out, and the centre too.", "Densities of states are of both spins, and are converged to about 5%, except beside narrow peaks and in dips. Those at the Fermi level are averaged over about 0.1 eV, so beside a steep edge they take in its tail.", "The rest of the states lies in shells that aren't named, such as most elements' outer s, or in no orbital, as between the atoms.", "These states are calculated without spin–orbit coupling, which would split In 5p and Sn 5p.", "The remaining notes are on the crystal's structure and ground state.", "r²SCAN puts grey tin, the reference for Sn, about 0.1 eV per atom too far below white tin, the metal (against the real difference in Mehl et al., arXiv:2010.07168). So a metal's formation energy can be about 0.1 eV too high for each Sn atom, as our fit to measured intermetallics also finds, with a wide scatter. That changes its energy above the hull only where elemental Sn is a competing phase."], "caution": "The crystal's structure or ground state is in some doubt; see the notes after the results.", "values": {"filled_shells": {"In 5s": {"electrons_per_atom": 1.3, "centre_eV": -4.84, "lower_mark_eV": -8.6, "upper_mark_eV": -1.3}, "In 5p": {"electrons_per_atom": 1.7, "centre_eV": -3.62, "lower_mark_eV": -8.7, "upper_mark_eV": -0.5}, "Ga 4s": {"electrons_per_atom": 1.3, "centre_eV": -5.54, "lower_mark_eV": -9.3, "upper_mark_eV": -1.6}, "Ga 4p": {"electrons_per_atom": 1.9, "centre_eV": -3.51, "lower_mark_eV": -8.6, "upper_mark_eV": -0.5}, "Sn 5s": {"electrons_per_atom": 1.5, "centre_eV": -6.77, "lower_mark_eV": -9.8, "upper_mark_eV": -2.3}, "Sn 5p": {"electrons_per_atom": 2.4, "centre_eV": -2.94, "lower_mark_eV": -7.5, "upper_mark_eV": -0.5}}, "states_at_the_fermi_level_per_eV_per_atom": 0.47, "mean_states_per_eV_per_atom_in_ranges_from_the_fermi_level": {"−1.5 to 0 eV": 0.5, "−0.3 to 0 eV": 0.47, "0 to 0.3 eV": 0.46, "0 to 1.5 eV": 0.43}, "shares_at_the_fermi_level_percent": {"Sn 5p": 38, "In 5p": 32, "Ga 4p": 11, "In 5s": 9, "Sn 5s": 5, "Ga 4s": 3, "the rest": 2}, "states_at_the_fermi_level_per_eV_per_atom_of_its_element": {"In 5s": 0.094, "In 5p": 0.35, "Ga 4s": 0.086, "Ga 4p": 0.36, "Sn 5s": 0.06, "Sn 5p": 0.42}}, "structure": {"cell": {"a": 6.694, "b": 6.954, "c": 8.802, "alpha": 91.87, "beta": 64.51, "gamma": 80.79}, "sites": [["In", "2i", -0.0084, 0.0043, 0.2322], ["In", "2i", 0.1373, 0.5765, 0.3242], ["In", "2i", 0.4526, 0.7177, 0.4542], ["Ga", "2i", 0.2908, 0.1443, 0.8929], ["Sn", "2i", 0.1455, 0.5696, 0.833], ["Sn", "2i", 0.2849, 0.1323, 0.3823], ["Sn", "2i", 0.4361, 0.7262, 0.9675]], "relaxed_in": "r²SCAN", "starting_structure": "a calculated one from the Alexandria database"}, "ground_state": {"method": "r²SCAN", "program": "our DFT code", "energy_above_hull_meV_per_atom": 83, "magnetic_order": "none"}, "notes_on_the_results": {"notes": ["Within 1.5 eV of the Fermi level the density of states, per eV and atom and averaged over about 0.1 eV, is highest (0.54) at −0.95 eV. Within 1.5 eV of the Fermi level it is lowest (0.40) at +0.75 eV.", "The remaining notes are on the crystal's structure and ground state.", "The crystal's relaxation moved far from the starting structure."]}, "run_times": {"this_property": ["Our DFT code, r²SCAN single point with density of states (14 atoms, 150 k-points, 990-point k-mesh for the density of states): 1.8 min on 16 vCPUs (AMD EPYC)."]}}